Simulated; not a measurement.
{"formula": "CaPd7Te2", "space_group": "I4/mmm", "property": "plasma frequency and Fermi velocity", "method": {"name": "r²SCAN", "program": "The DFT code and BoltzTraP2 26.3.1", "known_error": "In our tests on 28 metals, its plasma frequencies missed the measured ones by 13% in the median and were mostly too high, most of all in the magnets Fe and FeSn, at 1.7 and 2.6 times the measured."}, "notes": ["BoltzTraP2 interpolated the bands from 741 irreducible k-points. The sums over the Fermi surface are at 300 K, without spin–orbit coupling. The plasma frequency is Drude's, unscreened. All electrons are taken to have one mean free path λ, which isn't calculated. Correlations that make electrons heavier are left out."], "values": {"plasma_frequency_eV": 4.06, "rms_fermi_velocity_1e5_m_per_s": 4.87, "resistivity_times_mean_free_path_1e-16_ohm_m2": 15.5, "lowest_plasma_frequency_eV": 4.02, "highest_plasma_frequency_eV": 4.07, "resistivity_times_mean_free_path_along_best_axis_1e-16_ohm_m2": 14.3, "resistivity_times_mean_free_path_along_worst_axis_1e-16_ohm_m2": 18.6}, "structure": {"cell": {"a": 4.211, "c": 21.193}, "sites": [["Ca", "2a", 0, 0, 0], ["Pd", "2b", 0, 0, 0.5], ["Pd", "4d", 0, 0.5, 0.25], ["Pd", "8g", 0, 0.5, 0.0949], ["Te", "4e", 0, 0, 0.3299]], "relaxed_in": "r²SCAN", "starting_structure": "a calculated one from the Alexandria database"}, "ground_state": {"method": "r²SCAN", "program": "dft", "energy_above_hull_meV_per_atom": 116, "magnetic_order": "none"}, "notes_on_the_results": {"notes": ["The plasma frequency is 4.07 eV in the ab plane and 4.02 along c, with a root mean square of 4.06. On their own k-mesh, these sums have 0.50 states per eV and atom at the Fermi level.", "The resistivity times λ is 14.3 × 10⁻¹⁶ Ω m² in the ab plane and 18.6 along c, with a harmonic mean of 15.5."]}, "run_times": {"this_property": ["r²SCAN single point with band energies (10 atoms, 256 k-points, bands at 60 k-points): 34 s on 4 vCPUs (Intel Xeon).", "r²SCAN single point with band energies, 6 runs (10 atoms, 256 k-points): from 11 s (bands at 320 k-points) to 80 s (bands at 741 k-points) on 16 vCPUs, summing to 3.5 min.", "BoltzTraP2, band interpolation and Boltzmann transport, 4 runs (10 atoms): from 5 s (5 bands, 60 irreducible k-points) to 8 s (5 bands, 741 irreducible k-points) on 4 vCPUs (AMD EPYC), summing to 25 s.", "Together these used 60 vCPU-minutes."]}}